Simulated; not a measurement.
{"formula": "CaIrBO5", "space_group": "P-1", "property": "orbital make-up of the electronic states", "method": {"name": "r²SCAN, with Löwdin's projections of the states", "program": "our DFT code", "known_error": "In our tests on 61 crystals, our DFT code and VASP agreed within 0.05 eV on a centre and 1 point on a share nine times in ten, but another choice of orbitals often changes a share by 10 to 60% of itself, and typically moves a centre by 0.1 eV, or by 0.3 for an early metal's d and 0.7 for a metal's p."}, "notes": ["Our DFT code projects the states on free atoms' orbitals, made orthogonal by Löwdin's method, and our own script averages over energy, so counts and shares are approximate.", "A shell's centre is the mean energy of the middle 80% of its filled states, over all its element's atoms, and its marks are the means around their 10% and 90% points. Its count includes its share of the bonds, so a formally empty shell has one too.", "What a shell has below the lowest energy that is counted, as in the 2s bands of N, O and F, is left out, so its count can be short.", "Energies are from the Fermi level, and states are counted down to −12 eV. A shell may have gaps between its marks, so its centre is a mean and needn't be a level. Weight in a distant band can pull a mark far out, and the centre too.", "Densities of states are of both spins, and are converged to about 5%, except beside narrow peaks and in dips. Those at the Fermi level are averaged over about 0.1 eV, so beside a steep edge they take in its tail.", "The rest of the states lies in shells that aren't named, such as most elements' outer s, or in no orbital, as between the atoms. Most metals' empty p shells aren't projected on, so their neighbours' counts and shares take in part of that weight.", "The empty d shell of Ca is projected on for the shares, and not for the counts.", "The d shell of Ca is wide enough to take in part of the neighbours' states, so its weight at the Fermi level can be too high.", "These states are calculated without spin–orbit coupling, which would split Ir 5d.", "The remaining notes are on the crystal's structure and ground state.", "Without a U, r²SCAN can turn an insulating oxide or halide with moments into a metal.", "The magnetic orders were compared without spin–orbit coupling, which is strong on Ir, and can change which is lowest.", "r²SCAN can give a metal moments that are too large, or that the real one lacks, and can choose the wrong order."], "caution": "The crystal's structure or ground state is in some doubt; see the notes after the results.", "values": {"filled_shells": {"Ir 5d": {"electrons_per_atom": 6.4, "centre_eV": -4.3, "lower_mark_eV": -8.0, "upper_mark_eV": -0.4}, "B 2p": {"electrons_per_atom": 1.0, "centre_eV": -6.17, "lower_mark_eV": -7.7, "upper_mark_eV": -3.2}, "O 2p": {"electrons_per_atom": 4.9, "centre_eV": -4.04, "lower_mark_eV": -7.6, "upper_mark_eV": -1.4}}, "states_at_the_fermi_level_per_eV_per_atom": 0.19, "mean_states_per_eV_per_atom_in_ranges_from_the_fermi_level": {"−1.5 to 0 eV": 0.34, "−0.3 to 0 eV": 0.34, "0 to 0.3 eV": 0.2, "0 to 1.5 eV": 0.17}, "shares_at_the_fermi_level_percent": {"Ir 5d": 51, "O 2p": 45, "Ca 3d": 1, "B 2p": 1, "the rest": 3}, "states_at_the_fermi_level_per_eV_per_atom_of_its_element": {"Ca 3d": 0.013, "Ir 5d": 0.77, "B 2p": 0.008, "O 2p": 0.13}}, "structure": {"cell": {"a": 5.241, "b": 5.25, "c": 6.937, "alpha": 104.21, "beta": 104.39, "gamma": 106.68}, "sites": [["Ca", "2i", 0.3356, 0.6391, 0.2927], ["Ir", "1a", 0, 0, 0], ["Ir", "1b", 0, 0, 0.5], ["B", "2i", 0.313, 0.6998, 0.7497], ["O", "2i", 0.0706, 0.9002, 0.2463], ["O", "2i", 0.1233, 0.6898, 0.8713], ["O", "2i", 0.2376, 0.415, 0.5771], ["O", "2i", 0.3309, 0.9083, 0.6396], ["O", "2i", 0.3972, 0.252, 0.105]], "relaxed_in": "r²SCAN", "starting_structure": "a calculated one from the Alexandria database"}, "ground_state": {"method": "r²SCAN", "program": "our DFT code", "energy_above_hull_meV_per_atom": 79, "magnetic_order": "antiferromagnetic"}, "notes_on_the_results": {"notes": ["Within 1.5 eV of the Fermi level the density of states, per eV and atom and averaged over about 0.1 eV, is highest (0.52) at −0.65 eV. It stays above half of that from −1.13 to −0.03 eV. Within 1.5 eV of the Fermi level it is lowest (0.000) at the upper end of that range.", "The remaining notes are on the crystal's structure and ground state.", "The crystal's relaxation began in space group C2/c with 16 atoms in the primitive cell, and didn't keep that symmetry.", "Against the structure on which the magnetic orders were first compared, the lowest one's relaxation shifts atoms by up to 0.34 Å.", "Spin–orbit coupling takes the ground state's density of states at the Fermi level from 0.19 to 0.24 per eV per atom.", "By the formula's charges, its Ir has four 5d electrons, and in an octahedron spin–orbit coupling usually leaves such an ion with no moment (J = 0). So the real crystal may well have no moments on Ir, and no order of them. In our tests K₂OsBr₆ and Ba₂YIrO₆ kept their moments even with the coupling, though both are really non-magnetic (Warzanowski et al., doi:10.1103/PhysRevB.108.125120, 2023; and Hammerath et al., arXiv:1707.06027, 2017)."]}, "run_times": {"this_property": ["Our DFT code, r²SCAN single point with density of states, 2 runs (32 atoms, 168 k-points, 1,001-point k-mesh for the density of states, spin-polarised): 5.9 to 7.5 min each on 16 vCPUs (AMD EPYC).", "Of these, the runs added for the analysis of the shells (methods run: r²SCAN) used 2.0 vCPU-hours.", "Of these, the runs added for the analysis of the Fermi level (methods run: r²SCAN) used 95 vCPU-minutes.", "A calculation may also rest on runs that weren't added for it."]}}